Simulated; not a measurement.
{"formula": "SrMgNiH4", "space_group": "P2_13", "property": "effective masses", "method": {"name": "r²SCAN without spin–orbit coupling or phonons, as the bare bands' conductivity masses, averaged over each edge's carriers at 300 K", "program": "The DFT code and BoltzTraP2 26.3.1", "known_error": "We have no test on the edges of a gap that may lie between d levels, whose masses depend strongly on the functional."}, "notes": ["The distance to the next band is the least at one k-point, among the states within 0.1 eV of the edge.", "Spin–orbit coupling splits a degenerate valence top, and in our tests on nine cubic crystals made the holes' density-of-states mass 1.8 times lighter.", "The remaining notes are on the crystal's structure and ground state.", "The gap in r²SCAN is typically 20 to 30% too narrow, by our tests."], "structure": {"cell": {"a": 6.873}, "sites": [["Sr", "4a", 0.337, 0.337, 0.337], ["Mg", "4a", 0.652, 0.652, 0.652], ["Ni", "4a", 0.0612, 0.0612, 0.0612], ["H", "4a", 0.9279, 0.9279, 0.9279], ["H", "12b", 0.0398, 0.5816, 0.2337]], "relaxed_in": "r²SCAN", "starting_structure": "a measured one, of the deuterated compound, from the Crystallography Open Database"}, "values": {"electron_mass_mₑ": 1.3, "electron_density_of_states_mass_mₑ": 6.5, "effective_density_of_conduction_states_at_300_K_per_cm3": 4.2e+20, "conduction_bottom_at": "X", "distance_to_the_next_conduction_band_eV": 0.0, "hole_mass_mₑ": 2.3, "hole_density_of_states_mass_mₑ": 11, "effective_density_of_valence_states_at_300_K_per_cm3": 8.7e+20, "valence_top_at": "M", "distance_to_the_next_valence_band_eV": 0.0}, "ground_state": {"method": "r²SCAN", "program": "dft", "energy_above_hull_meV_per_atom": 0, "magnetic_order": "none"}, "notes_on_the_results": {"notes": ["Two bands meet at the conduction bottom.", "Two bands meet at the valence top."]}, "run_times": {"this_property": ["r²SCAN single point with band energies, 6 runs (28 atoms, 32 k-points): from 9 s (bands at 22 k-points) to 61 s (bands at 320 k-points) on 16 vCPUs (AMD EPYC), summing to 3.6 min.", "r²SCAN single point with band energies (28 atoms, 32 k-points, bands at 2 k-points): 10 s on 4 vCPUs (AMD EPYC).", "BoltzTraP2, band interpolation and Boltzmann transport (28 atoms, 12 bands, 501 irreducible k-points): 21 s on 4 vCPUs (AMD EPYC).", "Together these used 59 vCPU-minutes."]}}